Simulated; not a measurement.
{"formula": "BaTi4S8", "space_group": "R-3m", "property": "band gap", "method": {"name": "HSE06, without phonons or spin–orbit coupling", "program": "dft", "known_error": "In our tests HSE06 and r²SCAN disagreed on which magnets are half-metals, as on Co₂MnSi and Co₂FeSi, and we have no test of one spin's gap against measurement."}, "notes": ["HSE06 exaggerates a metal's splitting of the spins, and can make a half-metal of one that really has no such gap, or no moments.", "The calculation keeps the crystal's symmetry, so it could miss a gap that needs orbitals or charges to order, or atoms to pair."], "caution": "Some of these results are doubtful; see the notes after them.", "values": {"band_gap_eV": 0.0, "gap_of_one_spin_eV": 1.31, "sizes_of_the_largest_moments_within_atomic_spheres_μB": {"Ti": 0.44}}, "structure": {"cell": {"a": 6.887, "c": 22.863}, "sites": [["Ba", "3a", 0, 0, 0], ["Ti", "3b", 0, 0, 0.5], ["Ti", "9d", 0.5, 0, 0.5], ["S", "6c", 0, 0, 0.2283], ["S", "18h", 0.1651, 0.8349, 0.5624]], "relaxed_in": "r²SCAN", "starting_structure": "a calculated one from the Alexandria database"}, "ground_state": {"method": "r²SCAN", "program": "dft", "energy_above_hull_meV_per_atom": 0, "band_gap_eV": 0.0, "magnetic_order": "ferromagnetic", "kind_of_order_is_decided_in_this_method": false}, "notes_on_the_results": {"notes": ["It is a half-metal in HSE06: the minority spin has a gap of 1.31 eV, with the Fermi level about 1.1 eV above the gap's lower edge.", "HSE06's state is the lower of two that were found with the d or f orbitals filled differently, by 11 meV per atom.", "In r²SCAN it isn't a half-metal.", "HSE06's run for the gap ends with other moments than the ground state's: the net moment per formula unit goes from 0.55 to 2.00 μB and the moment on one Ti goes from 0.06 to 0.44 μB.", "The remaining notes are on the crystal's structure and ground state.", "The magnetic order is undecided, since the lowest states are too close to rank with confidence. DFT often gives a metal weak moments that the real one lacks, so this one's may not be real."]}, "run_times": {"this_property": ["HSE06 single point with band energies (13 atoms, 4×4×4 k-mesh, bands at 3 k-points, spin-polarised): 4.4 min on 16 vCPUs (AMD EPYC).", "PBEsol+U single point, 7 runs (13 atoms, 16 k-points, spin-polarised): 11 s to 1.9 min each on 4 vCPUs, summing to 6.5 min.", "PBEsol+U search for the lowest filling of the orbitals (13 atoms, 16 k-points, spin-polarised, light settings): 3.9 min on 4 vCPUs (Intel Xeon).", "PBEsol+U single point, 2 runs (13 atoms, 16 k-points, spin-polarised): 10 to 14 s each on 4 vCPUs.", "HSE06 single point with band energies (13 atoms, 4×4×4 k-mesh, bands at 3 k-points, spin-polarised): 67 s on 32 vCPUs (AMD EPYC).", "Together these used 2.5 vCPU-hours."]}}